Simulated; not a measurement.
{"formula": "PdRhSe4", "space_group": "P2/m", "property": "Bader charges", "method": {"name": "r²SCAN+rVV10, with Bader's analysis of the density", "program": "our DFT code", "known_error": "In our tests on over 100 crystals, our DFT code's and VASP's mean charges of an element differed by 0.01 e in the median, and by about 0.3 e at most, in perchlorates, where our DFT code's match a calculation with all the electrons."}, "notes": ["A Bader charge is not an oxidation state: in a salt it's usually smaller, and in an alloy it also counts how the atoms share the space.", "Our own script averages the atoms' charges, and gives any maximum of the density on a bond between two like atoms of a non-metal or metalloid to those atoms.", "Electrons between the atoms, as in an electride, count as an atom's unless the density has a maximum there."], "structure": {"cell": {"a": 4.957, "b": 3.708, "c": 6.421, "beta": 91.68}, "sites": [["Pd", "1a", 0, 0, 0], ["Rh", "1f", 0, 0.5, 0.5], ["Se", "2m", 0.2636, 0, 0.3497], ["Se", "2n", 0.2555, 0.5, 0.835]], "relaxed_in": "r²SCAN+rVV10", "starting_structure": "a calculated one from the Alexandria database"}, "values": {"mean_charges_e": {"Pd": 0.27, "Rh": 0.31, "Se": -0.15}, "mean_basin_volumes_Å3": {"Pd": 15.8, "Rh": 15.3, "Se": 21.7}}, "ground_state": {"method": "r²SCAN+rVV10", "program": "our DFT code", "energy_above_hull_meV_per_atom": 18, "magnetic_order": "none"}, "run_times": {"this_property": ["Our DFT code, r²SCAN+rVV10 single point with Bader charges (6 atoms, 720 k-points): 18 s on 16 vCPUs (AMD EPYC)."]}}